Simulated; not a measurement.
{"film": "amorphous In–Ga–Zn oxide (In:Ga:Zn = 4:2:3)", "defect": "one added H", "method": "Plane-wave PAW DFT in VASP 6.6.1, with the potentials In_d, Ga_d_GW, Zn, O and H, at 450 eV, in a periodic amorphous cell of about 72 metal atoms, made self-consistent at the one k-point (¼, ¼, ¼). Each run begins with a rough one in PBEsol, which in a charged cell gives a BRMIX warning, as it starts from neutral atoms. Every run is a single point at a structure that r²SCAN relaxed in our DFT code, in a cell that a learned potential had quenched. A defect's structure is a minimum from a search about one site. It needn't be the lowest there, nor its charge the stable one. The cell has one defect for about 100 O, and a uniform background cancels any charge. Its O are matched to the perfect film's by the least movement, which also names any vacant site, and a distance from the defect is from the nearest of that site and its H. r²SCAN and LAK are meta-GGAs, and HSE06 is a screened hybrid. A shift is a core electron's binding energy, as XPS sees it, less its element's mean in the perfect cell. An initial-state shift has no hole, and is that of the depth of r²SCAN's 1s level, for the metals too. A shift with the hole comes from the cost in total energy of taking an electron from one atom's O 1s, In 3d, Ga 2p or Zn 2p shell and out of the cell, while the valence electrons relax, without spin, and the atoms and the other core electrons are held. That cost less the 1s level's depth is set against its mean over eight O, or two atoms of that metal, drawn at random from the perfect cell, and the difference is added to the initial-state shift. A defect's cell is aligned with the perfect one on the levels of the half of the atoms that lie furthest from the defect. The atoms described are any hydroxyl's O, the nearest metal to any H on metal and, where electrons are trapped, the nearby metal or pair of metals whose spheres gain most s electrons in r²SCAN. Beside an H, those must also match the metals that hold the electrons in our DFT code. If that leaves no O or no metal, the most changed one is added, which is that within 4 Å whose 1s level the defect moves most, up or down. In, Ga and Zn count as bonded to O within 2.65, 2.35 and 2.5 Å, and to H within 2.45, 2.2 and 2.25, and H to O within 1.3.", "film's_making": "The film is modelled by 6 cubic, periodic and stoichiometric cells of 168 atoms, with no surface and no hydrogen of their own. A learned potential cooled each from a melt, at 10 K/ps from 1,900 to 700 K, at no pressure. 2 more of this film's cells were dropped for beginning to crystallise. r²SCAN relaxed the cells to zero pressure, though a cube keeps a shear stress of about 1 GPa, and aged them: it put a vacancy (neutral, and +2) or a proton at each O, or a hydride beside each metal atom, relaxed, undid that and relaxed again, and kept any form that was over 0.04 eV lower with no O–O or metal–metal bond. A wider search can still find lower ones. A sputtered or ALD film isn't made so, and its structure may differ.", "known_errors": "An initial-state shift can have the wrong sign beside a defect: in our first 450 or so defects, r²SCAN's hole added 0.4 to 1.0 eV at a hydroxyl, and took 0.3 to 1.0 eV from a metal with trapped electrons, 0.2 ± 0.1 from a hydride's metal and 0.1 ± 0.2 from an O beside a vacancy. Beside a charged defect that was alone, with no free carriers, the shifts would be roughly 0.2 eV higher for each positive charge and lower for each negative one, which can be 100% of them, and that isn't added. The few drawn atoms leave the zero of the shifts with a hole unsure by about 0.04 eV, or 8% of a shift of 0.5 eV. In five defects' cells, a cutoff of 600 eV or four k-points moved r²SCAN's shifts by at most 0.01 eV, or 2% of their mean size. Between gases, such shifts were within about 5% of those of PySCF with all electrons, though each metal had only two or three gases. No larger cell was tried, and no second code has repeated a film.", "lab_check": "Against hydroxyls' measured O 1s shifts in eight crystalline hydroxides and oxyhydroxides, r²SCAN's were 14% (0.16 eV) off on average, mostly too small, which passes our bar of 25%. LAK's and HSE06's were 12% off. In amorphous InGaZnO₄, ZnGa₂O₄ and ZnAl₂O₄, seven separations of O 1s from a metal's line, less the same in that metal's own oxide, were 92% (0.23 eV) off in r²SCAN, which misses that bar, though the sources themselves scatter by 0.1 to 0.3 eV. The shifts of metal–metal bonds in GaSe and InSe had the right sign and were 33% too small, but are too few for a test. No shift at a vacancy or a hydride was checked.", "series": "XPS shifts: added H atoms in amorphous In–Ga–Zn oxide (In:Ga:Zn = 4:2:3)", "cell": {"name": "cell 4, site 132", "atoms_with_no_defect": "In32 Ga16 Zn24 O96", "side_Å": 12.96, "film's_density_g/cm³": 6.04}, "charge": "+1", "hydrogen_is": "a hydroxyl", "atoms_within_4_Å_of_the_defect_or_described_below,_by_their_numbers_in_this_cell,_xyz_in_Å": "H 168: 0.00 0.00 0.00; O 153: -0.30 0.71 -0.59; O 91: 0.33 -1.71 1.09; Zn 53: -0.78 2.10 0.79; In 9: 0.71 -2.22 -0.88; Zn 67: 1.09 0.92 -2.06; In 6: 1.17 -0.22 2.30; In 8: -2.51 -0.33 -0.70; O 79: -1.22 -1.78 -1.55; O 132: -0.60 0.99 2.44; O 145: 2.75 0.01 0.89; O 90: 1.58 -0.95 -2.35; O 92: -2.84 1.23 0.68; O 118: 1.39 2.84 0.73; O 147: -2.56 -1.56 1.29; In 24: -2.54 0.12 2.56; In 1: -1.21 -3.01 1.89; In 2: 3.23 1.96 0.37; O 164: 2.80 1.83 -1.85; O 128: -0.10 1.80 -3.38; O 102: -2.97 0.78 -2.45", "atoms": [{"line": "O 1s of atom 153", "is": "a hydroxyl's O", "neighbours_(and_how_many_O_each_metal_has)": "Zn at 2.02 Å (5 O), Zn at 2.03 Å (4 O), In at 2.45 Å (6 O); H at 0.973 Å", "from_the_defect_Å": 0.97, "in_the_perfect_film": "Zn at 1.95 Å (4 O), Zn at 1.97 Å (5 O), In at 2.29 Å (6 O), In at 2.52 Å (5 O)", "moved_from_there_Å": 0.24, "initial-state_shift_in_r²SCAN_eV": 0.89, "of_which_the_change_from_the_perfect_film_eV": 1.42, "shift_with_the_hole_eV": {"r²SCAN": 1.53, "LAK": 1.71, "HSE06": 1.54}}, {"line": "In 3d of atom 9", "is": "the most changed metal within 4 Å", "neighbours": "O at 2.07, 2.08, 2.10 and 2.13 Å; nearest metal Ga at 3.12 Å", "from_the_defect_Å": 2.49, "in_the_perfect_film": "O at 2.06, 2.08, 2.12, 2.18 and 2.52 Å; nearest metal Zn at 3.08 Å", "moved_from_there_Å": 0.38, "initial-state_shift_in_r²SCAN_eV": 0.41, "of_which_the_change_from_the_perfect_film_eV": 0.39, "shift_with_the_hole_eV": {"r²SCAN": 0.37, "LAK": 0.37, "HSE06": 0.4}}], "other_atoms_within_4_Å": {"columns": "the atom (and its neighbours), its distance from the defect in Å, its initial-state shift in r²SCAN, and the change in that from the perfect film, in eV", "rows": ["O 91 (In3) 2.06 0.14 0.30", "Zn 53 (5 O) 2.38 0.14 0.25", "Zn 67 (4 O) 2.50 0.22 0.28", "In 6 (5 O) 2.59 -0.09 0.06", "In 8 (6 O) 2.63 -0.06 0.29", "O 79 (In3) 2.66 -0.17 0.20", "O 132 (In3Zn) 2.70 -0.15 0.09", "O 145 (In2Ga) 2.89 0.32 0.03", "O 90 (In2Zn2) 2.98 0.33 0.23", "O 92 (In3Zn) 3.17 -0.27 0.12", "O 118 (In2Zn2) 3.25 0.27 0.01", "O 147 (In3Zn) 3.27 0.36 0.10", "In 24 (6 O) 3.61 -0.50 0.06", "In 1 (5 O) 3.75 0.34 0.25", "In 2 (5 O) 3.79 -0.03 0.01", "O 164 (In2Zn2) 3.82 0.30 0.08", "O 128 (InGaZn2) 3.83 0.46 0.08", "O 102 (In2Ga) 3.92 0.09 0.08"]}, "initial-state_shifts_in_r²SCAN_of_the_cell's_95_O_other_than_a_hydroxyl's": {"mean_change_from_the_perfect_film_of_the_11_within_4_Å_eV": 0.12, "greatest_eV": {"here": 0.87, "at_the_same_sites_in_the_perfect_film": 0.89}, "number_over_+0.8_eV": {"here": 2, "at_the_same_sites_in_the_perfect_film": 2}}, "rough_addition_to_the_shifts_beside_the_defect_if_it_were_alone,_with_no_background_or_free_carriers,_as_a_point_charge_in_the_film's_calculated_static_permittivity_eV": 0.2, "mean_seconds_for_one_hole_on_16_vCPUs,_with_the_last_two_starting_from_r²SCAN's_orbitals": {"the start in PBEsol": 230, "r²SCAN": 399, "LAK": 556, "HSE06": 2679}, "run_times": ["r²SCAN ground state, with core levels and field gradients, in VASP, 2 runs (168 to 169 atoms): 431 to 578 s each on 16 vCPUs (AMD EPYC).", "single points with a core hole in r²SCAN, then LAK, then HSE06, in VASP, 2 runs (169 atoms): 3,637 to 4,094 s each on 16 vCPUs (AMD EPYC, Intel Xeon).", "LAK ground state, with core levels and field gradients, in VASP (169 atoms): 950 s on 16 vCPUs (AMD EPYC).", "HSE06 ground state, with core levels and field gradients, in VASP (169 atoms): 4,514 s on 16 vCPUs (AMD EPYC)."]}